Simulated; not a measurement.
{"material": "amorphous SiO₂/largely crystalline HfO₂ with an oxide layer of 75% Na and 25% Dy", "family": "dipole layers between amorphous silica and largely crystalline hafnia", "design": {"dopant": "Na", "codopant": "Dy", "share": 25}, "added_cations_1e14_per_cm2": {"Dy": 1.81, "Na": 5.44}, "method": "Learned potentials made this structure. NEP89 quenched the two films, and PET-MAD relaxed them, and then, with every mass set to 25 u, melted the middle of the stack at 5000 K, held it at 3200 K for 4.5 ps, cooled it to 1400 K in 9 ps and then to 100 K, and relaxed it. r²SCAN in our DFT code at 500 eV (PAW, Γ point, dipole correction) then relaxed it for up to 12 steps, towards 0.12 eV/Å. Atoms tagged 0 stayed where the potentials put them, and those tagged 2 moved as one body. The undoped stacks' and crystalline oxides' values were calculated beforehand in our DFT code, with the same PAW files. A threshold shift is the vacuum step of a blank, which is the same stack with a layer of HfO₂, less this stack's. The learned potential is poor for open 4f shells, so it melted Y in place of Dy, and only the DFT relaxation tells the two apart. There Dy is trivalent, with its 4f electrons held in the core, so their levels are left out of the gap.", "check_against_measurements": "This method missed its check: for six elements, differences between mean shifts were 0.32 V off, where 0.25 was allowed and predicting no change gives 0.44. That supports a large change's direction, and not its size. The other quantities are unchecked. Measured with Dy alone, in other stacks: about −0.25 V from a 1 nm cap, of which an unknown share reached the interface (Van Elshocht et al., Journal of Vacuum Science and Technology B 27, 209, 2009). No measured shift was compared for Na.", "limits": "There is no silicon channel, gate metal or fixed charge, and the layer was put at the interface by hand. The potentials have no explicit long-range electrostatics. PET-MAD's energies favour large dipoles more than r²SCAN's do, so it probably exaggerates differences between layers. The slab's free faces can set its gap. The melt's height is fixed by an assumed volume for each oxide, which the added thickness mostly repeats.", "note": "This is one small glass. Its step scatters from glass to glass by 0.6 to 1.2 V, depending on the layer, so only the mean of many is a prediction. A state's shares are as our DFT code divides it among the atoms, and another division would give other shares.", "caution": "Some of these results are doubtful; see the notes after them.", "zero_of_the_shifts": "The blank only adds HfO₂ to HfO₂, which should shift nothing, yet its vacuum step lies 0.26 ± 0.05 V from that of the stack with no layer, for an unknown cause. So the zero of these shifts is unsure by about that much, and those from the blank were mostly more negative than the measured ones.", "threshold_shift_of_all_cells_V": {"mean": -1.34, "standard_error": 0.082, "cells": 127, "mean_from_the_stack_with_no_layer": -1.087}, "r2SCAN": {"vacuum_step_hafnia_less_silica_eV": 0.799, "slab_gap_eV": 3.497, "highest_filled_state_shares": {"O": 0.95, "Si": 0.0, "Hf": 0.04, "Dy": 0.0, "Na": 0.0}, "lowest_empty_state_shares": {"O": 0.67, "Si": 0.29, "Hf": 0.0, "Dy": 0.0, "Na": 0.03}, "threshold_shift_V": -2.476, "largest_force_left_eV_per_angstrom": 0.097, "dopants": {"Dy": {"effective_coordination_number": 5.18, "oxygen_bond_angstrom": 2.26, "share_of_its_oxygens_on_Si": 0.22, "share_of_its_oxygens_on_Hf": 0.78}, "Na": {"effective_coordination_number": 4.05, "oxygen_bond_angstrom": 2.36, "share_of_its_oxygens_on_Si": 0.48, "share_of_its_oxygens_on_Hf": 0.52}}, "Si_O_Si_bridges": 46, "oxygens_on_one_Si": 4, "O_O_bonds": 0}, "structure_from_the_learned_potentials": {"cell_angstrom": [10.5, 10.5, 29.0], "elements": "O O O O Si O O Si Si Si O O Si O O O O Si Si O O O O O Si Si O Si O O O O O Si Si Si O Si Si Si Si O O O O O O Si O O O O O O O O O O Si Si Si O O Si O O Si O O O Si O O O Hf O O Hf O O O Hf O O Hf O Hf Hf O O O O Hf Hf Hf O O O Hf Hf O O O O O O O Hf Hf Hf Hf O O Hf Hf O O O O Hf O O Hf Hf O Hf O Hf O O O Hf O O O O O O Hf O O O O O Dy Na Na Dy O O Na Na O O O O Na Na", "tags": "01001011111001110110111010011010100000000111001001101010000100000110111021211212122221222112111221122222221111111222111112112112121212122222121111111111111111", "positions_angstrom": [[6.782, 2.084, 7.71], [9.818, 8.51, 10.774], [2.41, 1.189, 8.507], [6.141, 0.869, 5.47], [1.71, 6.524, 13.347], [6.708, 7.78, 6.738], [5.679, 7.298, 12.486], [10.467, 0.968, 11.715], [9.762, 4.74, 9.876], [6.935, 8.381, 12.31], [2.592, 3.288, 12.022], [4.824, 8.987, 5.591], [7.979, 6.825, 7.156], [5.037, 2.416, 12.189], [4.67, 5.954, 10.333], [0.665, 4.344, 10.615], [10.348, 5.186, 8.392], [2.462, 0.356, 9.904], [8.656, 7.572, 10.09], [9.706, 1.882, 8.112], [1.393, 0.75, 11.024], [8.463, 8.0, 12.996], [9.069, 6.088, 10.547], [5.014, 4.557, 7.907], [4.784, 2.008, 10.653], [10.426, 5.354, 6.776], [1.465, 5.712, 6.324], [1.048, 3.771, 12.055], [2.23, 9.317, 9.484], [2.702, 5.34, 8.602], [8.682, 3.634, 10.155], [10.083, 3.88, 6.22], [0.054, 2.457, 12.43], [9.359, 0.531, 8.946], [7.016, 2.098, 6.097], [4.957, 0.007, 6.198], [5.346, 5.989, 5.648], [6.513, 0.741, 8.567], [1.21, 9.049, 8.23], [5.143, 7.518, 6.258], [9.977, 2.309, 6.566], [7.262, 8.157, 10.702], [10.082, 10.232, 12.744], [0.976, 5.021, 13.094], [9.336, 6.486, 6.281], [7.905, 10.429, 8.585], [3.869, 0.698, 10.563], [2.366, 6.455, 7.475], [0.948, 1.643, 6.231], [6.648, 9.798, 12.952], [6.168, 1.448, 9.99], [7.331, 5.355, 7.346], [0.607, 7.715, 12.996], [8.602, 1.874, 5.757], [4.294, 3.38, 9.887], [1.222, 7.476, 8.02], [6.362, 3.542, 5.697], [3.753, 7.246, 7.121], [2.174, 0.802, 6.911], [4.498, 6.293, 11.974], [5.979, 4.816, 6.626], [10.334, 9.829, 8.505], [5.356, 10.391, 7.796], [4.13, 4.898, 9.223], [1.809, 9.721, 6.883], [2.967, 6.756, 12.268], [3.953, 3.444, 12.91], [3.577, 0.885, 6.09], [9.375, 0.9, 10.52], [4.702, 4.881, 12.742], [9.899, 8.593, 12.409], [8.545, 7.534, 8.476], [7.667, 5.564, 21.704], [0.848, 4.33, 17.901], [2.415, 6.683, 22.0], [2.485, 6.883, 19.905], [2.318, 9.387, 19.673], [9.417, 1.432, 22.001], [7.425, 6.844, 17.757], [7.664, 8.091, 21.511], [7.003, 2.682, 14.547], [4.165, 4.1, 23.1], [4.157, 2.843, 21.517], [5.915, 8.056, 23.463], [2.414, 1.435, 22.002], [6.378, 4.472, 16.463], [5.917, 6.682, 21.995], [4.164, 9.349, 23.098], [2.418, 5.249, 23.53], [4.063, 1.705, 17.81], [3.97, 9.611, 17.76], [0.662, 8.09, 21.514], [7.724, 7.996, 19.35], [2.355, 0.31, 18.27], [4.167, 3.061, 19.39], [5.918, 5.248, 23.524], [0.663, 2.841, 21.519], [0.883, 9.622, 17.504], [5.683, 0.345, 18.018], [5.916, 1.432, 22.0], [9.416, 2.805, 23.472], [2.413, 8.057, 23.47], [5.915, 10.496, 23.527], [2.416, 10.498, 23.528], [4.165, 0.318, 21.708], [7.665, 2.84, 21.516], [5.999, 4.061, 19.346], [8.229, 3.559, 15.993], [7.646, 2.618, 19.375], [0.764, 2.924, 19.313], [4.154, 8.224, 19.362], [2.136, 6.533, 14.853], [5.834, 0.705, 16.067], [0.665, 9.345, 23.099], [7.666, 9.345, 23.097], [9.416, 10.495, 23.528], [2.486, 4.161, 19.813], [6.056, 9.245, 19.188], [5.846, 6.827, 19.875], [9.52, 0.247, 17.295], [9.454, 6.932, 19.875], [7.666, 0.315, 21.71], [2.391, 5.566, 18.343], [5.806, 5.606, 18.033], [9.414, 8.054, 23.466], [0.57, 8.262, 19.242], [3.992, 4.328, 17.696], [7.667, 4.098, 23.096], [5.764, 1.567, 19.804], [9.414, 5.248, 23.526], [9.259, 5.027, 15.434], [0.666, 4.097, 23.103], [0.998, 6.987, 17.813], [5.914, 2.808, 23.468], [4.125, 6.853, 17.858], [0.666, 0.314, 21.709], [0.667, 5.562, 21.71], [2.414, 2.807, 23.473], [9.417, 6.681, 21.997], [4.157, 8.092, 21.514], [9.495, 1.96, 19.916], [4.164, 5.566, 21.709], [7.657, 1.011, 18.113], [8.479, 3.74, 18.038], [5.04, 2.836, 15.909], [2.381, 8.143, 16.271], [9.553, 5.708, 17.821], [7.505, 0.486, 14.694], [9.238, 9.314, 18.913], [3.611, 3.113, 14.413], [7.865, 3.337, 12.344], [6.867, 3.772, 9.193], [8.641, 9.599, 15.99], [0.763, 1.571, 17.847], [9.152, 1.715, 15.889], [2.422, 1.648, 19.85], [0.974, 4.564, 15.459], [8.612, 7.283, 15.423]]}, "structure_after_r2SCAN": {"cell_angstrom": [10.5, 10.5, 29.0], "elements": "O O O O Si O O Si Si Si O O Si O O O O Si Si O O O O O Si Si O Si O O O O O Si Si Si O Si Si Si Si O O O O O O Si O O O O O O O O O O Si Si Si O O Si O O Si O O O Si O O O Hf O O Hf O O O Hf O O Hf O Hf Hf O O O O Hf Hf Hf O O O Hf Hf O O O O O O O Hf Hf Hf Hf O O Hf Hf O O O O Hf O O Hf Hf O Hf O Hf O O O Hf O O O O O O Hf O O O O O Dy Na Na Dy O O Na Na O O O O Na Na", "tags": "01001011111001110110111010011010100000000111001001101010000100000110111021211212122221222112111221122222221111111222111112112112121212122222121111111111111111", "positions_angstrom": [[6.782, 2.084, 7.71], [9.814, 8.552, 10.761], [2.41, 1.189, 8.507], [6.141, 0.869, 5.47], [1.738, 6.509, 13.208], [6.708, 7.78, 6.738], [5.67, 7.285, 12.472], [10.453, 0.955, 11.714], [9.828, 4.701, 9.879], [6.959, 8.316, 12.264], [2.605, 3.225, 12.155], [4.824, 8.987, 5.591], [7.979, 6.825, 7.156], [5.086, 2.448, 12.174], [4.735, 5.937, 10.3], [0.738, 4.148, 10.51], [10.348, 5.186, 8.392], [2.463, 0.352, 9.908], [8.726, 7.528, 10.088], [9.706, 1.882, 8.112], [1.368, 0.715, 11.009], [8.49, 7.938, 12.965], [9.29, 6.101, 10.56], [5.014, 4.557, 7.907], [4.775, 2.02, 10.662], [10.426, 5.354, 6.776], [1.465, 5.712, 6.324], [1.072, 3.725, 12.022], [2.249, 9.316, 9.466], [2.702, 5.34, 8.602], [8.674, 3.675, 10.165], [10.083, 3.88, 6.22], [0.058, 2.437, 12.426], [9.359, 0.531, 8.946], [7.016, 2.098, 6.097], [4.957, 0.007, 6.198], [5.346, 5.989, 5.648], [6.513, 0.741, 8.567], [1.21, 9.049, 8.23], [5.143, 7.518, 6.258], [9.977, 2.309, 6.566], [7.288, 7.991, 10.678], [10.045, 10.223, 12.741], [0.932, 5.067, 12.905], [9.336, 6.486, 6.281], [7.905, 10.429, 8.585], [3.85, 0.715, 10.593], [2.366, 6.455, 7.475], [0.948, 1.643, 6.231], [6.733, 9.773, 12.807], [6.145, 1.452, 9.974], [7.331, 5.355, 7.346], [0.653, 7.736, 12.946], [8.602, 1.874, 5.757], [4.251, 3.373, 9.88], [1.222, 7.476, 8.02], [6.362, 3.542, 5.697], [3.753, 7.246, 7.121], [2.174, 0.802, 6.911], [4.501, 6.29, 11.934], [5.979, 4.816, 6.626], [10.334, 9.829, 8.505], [5.356, 10.391, 7.796], [4.13, 4.898, 9.223], [1.809, 9.721, 6.883], [2.954, 6.757, 12.083], [4.012, 3.43, 12.971], [3.577, 0.885, 6.09], [9.364, 0.913, 10.515], [4.671, 4.897, 12.731], [9.906, 8.576, 12.4], [8.545, 7.534, 8.476], [8.118, 5.085, 21.588], [1.288, 3.87, 17.799], [2.866, 6.204, 21.885], [2.942, 6.416, 19.796], [2.767, 8.914, 19.554], [9.868, 0.953, 21.886], [7.858, 6.394, 17.632], [8.116, 7.611, 21.396], [7.384, 2.318, 14.438], [4.616, 3.621, 22.985], [4.608, 2.364, 21.402], [6.367, 7.577, 23.348], [2.866, 0.956, 21.886], [6.784, 4.022, 16.359], [6.368, 6.203, 21.88], [4.616, 8.87, 22.983], [2.869, 4.77, 23.415], [4.496, 1.25, 17.684], [4.413, 9.15, 17.643], [1.113, 7.611, 21.399], [8.168, 7.532, 19.245], [2.79, -0.165, 18.157], [4.607, 2.582, 19.29], [6.37, 4.769, 23.409], [1.115, 2.362, 21.404], [1.307, 9.156, 17.407], [6.116, -0.11, 17.9], [6.368, 0.953, 21.885], [9.867, 2.326, 23.357], [2.864, 7.578, 23.354], [6.367, 10.017, 23.412], [2.868, 10.019, 23.413], [4.616, -0.162, 21.593], [8.116, 2.361, 21.401], [6.433, 3.582, 19.241], [8.642, 3.155, 15.9], [8.086, 2.144, 19.265], [1.206, 2.446, 19.198], [4.602, 7.758, 19.251], [2.289, 6.403, 14.659], [6.264, 0.319, 15.956], [1.116, 8.866, 22.984], [8.117, 8.866, 22.982], [9.868, 10.016, 23.413], [2.926, 3.682, 19.719], [6.502, 8.774, 19.05], [6.295, 6.354, 19.757], [9.953, -0.194, 17.184], [9.902, 6.465, 19.751], [8.118, -0.164, 21.595], [2.84, 5.086, 18.269], [6.248, 5.152, 17.953], [9.866, 7.574, 23.351], [1.007, 7.789, 19.123], [4.436, 3.863, 17.601], [8.118, 3.619, 22.982], [6.198, 1.089, 19.677], [9.866, 4.768, 23.411], [9.638, 4.638, 15.322], [1.118, 3.618, 22.988], [1.464, 6.517, 17.704], [6.366, 2.329, 23.353], [4.571, 6.395, 17.74], [1.118, -0.165, 21.594], [1.119, 5.083, 21.595], [2.866, 2.328, 23.358], [9.869, 6.202, 21.882], [4.608, 7.613, 21.399], [9.941, 1.486, 19.783], [4.616, 5.087, 21.594], [8.094, 0.543, 18.003], [8.884, 3.311, 17.943], [5.411, 2.433, 15.819], [2.873, 7.724, 16.24], [9.996, 5.252, 17.738], [7.922, 0.145, 14.595], [9.662, 8.844, 18.777], [3.847, 3.05, 14.488], [7.954, 3.203, 12.399], [6.838, 3.784, 9.245], [9.081, 9.201, 15.842], [1.21, 1.113, 17.719], [9.545, 1.313, 15.802], [2.866, 1.171, 19.727], [1.366, 4.391, 15.384], [8.922, 6.899, 15.47]]}, "notes_on_the_results": {"known_limit": "Where our DFT code holds a lanthanide's 4f shell in the core, it uses pslibrary's PAW files with an added f projector. That projector was set by agreement with VASP, so a repeat in VASP isn't wholly independent. "}, "run_times": ["melt and quench of 2 cells with the learned potential PET-MAD, 64 runs (158 atoms): 2,603 to 5,170 s each on 4 vCPUs (AMD EPYC, Intel Xeon).", "r²SCAN relaxation in our DFT code, 127 runs (158 atoms): 119 to 779 s each on 16 vCPUs (AMD EPYC, Intel Xeon).", "HSE06 single point in our DFT code, 4 runs (158 atoms): 431 to 1,361 s each on 16 vCPUs (AMD EPYC, Intel Xeon)."]}